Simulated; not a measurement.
{"formula": "K4Bi2O5", "space_group": "P-1", "property": "spin–orbit splittings at the band edges", "method": {"name": "r²SCAN with spin–orbit coupling", "program": "dft", "known_error": "In our tests on 11 semiconductors with no atom heavier than tellurium, r²SCAN's split-off energies were typically 5% under the measured ones (in Carrier and Wei, arXiv:cond-mat/0403409), while its gaps are usually too narrow, and its spin splittings have had only one test against measurement (Sakano et al., arXiv:1205.3005)."}, "notes": ["The bands, and so the gap, were made self-consistent with spin–orbit coupling, with no atom moved.", "The crystal has an inversion, which with time reversal keeps every level twofold, so no band's spins are split.", "Coordinates of k are in the reciprocal axes of the conventional cell."], "values": {"r²SCAN_gap_without_the_coupling_eV": 3.01, "r²SCAN_gap_with_the_coupling_eV": 3.03, "valence_top_at": "near k = (0.46, −0.5, 0.17)", "conduction_bottom_at": "zone-boundary point k = (0, 0, 0.5)", "valence_spin_splitting_meV": 0, "valence_spin_splitting_coefficient_α_eV_Å": 0, "conduction_spin_splitting_meV": 0, "conduction_spin_splitting_coefficient_α_eV_Å": 0}, "structure": {"cell": {"a": 5.702, "b": 9.52, "c": 9.787, "alpha": 106.47, "beta": 105.15, "gamma": 106.38}, "sites": [["K", "2i", 0.1008, 0.0079, 0.1847], ["K", "2i", 0.1077, 0.7009, 0.543], ["K", "2i", 0.1298, 0.3784, 0.8665], ["K", "2i", 0.3764, 0.7862, 0.9511], ["Bi", "2i", 0.3579, 0.4569, 0.2703], ["Bi", "2i", 0.3966, 0.1175, 0.6246], ["O", "2i", 0.1507, 0.2491, 0.0796], ["O", "2i", 0.2472, 0.8832, 0.3918], ["O", "2i", 0.2743, 0.5413, 0.6995], ["O", "2i", 0.3711, 0.9945, 0.7637], ["O", "2i", 0.3803, 0.6273, 0.1679]], "relaxed_in": "r²SCAN", "starting_structure": "a calculated one from the Materials Project"}, "ground_state": {"method": "r²SCAN", "program": "dft", "energy_above_hull_meV_per_atom": 3, "magnetic_order": "none"}, "notes_on_the_results": {"notes": ["Without the coupling, neither edge is a threefold level that lies clear of the other bands, so no split-off energy is given.", "The remaining notes are on the crystal's structure and ground state.", "Without spin–orbit coupling, a wide gap in r²SCAN of an oxide of Bi is typically within about 10% of the measured edge of absorption."]}, "run_times": {"this_property": ["r²SCAN+SOC single point with band energies (22 atoms, 24 k-points, with a search for the band edges over many further k-points): 36 s on 16 vCPUs (AMD EPYC)."]}}